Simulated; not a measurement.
{"formula": "KNaZnP2O7", "space_group": "P2_1/c", "property": "electric field gradients and quadrupole couplings", "method": {"name": "r²SCAN", "program": "dft", "known_error": "In our tests on 74 crystals, 83 quadrupole couplings of various elements lay typically 10% from the measured ones, and within 25% four times in five, though small ones can be far off."}, "notes": ["The gradients are for atoms at rest. Vzz is the tensor's principal value of largest size. A coupling is the size of eQVzz/h, for the isotope's tabulated quadrupole moment Q (Stone, IAEA, INDC(NDS)-0833, 2021). A site's number counts its element's sites in the structure's order.", "The remaining notes are on the crystal's structure and ground state.", "The gap in r²SCAN is typically 20 to 30% too narrow, by our tests."], "caution": "Some of these results are doubtful; see the notes after them.", "structure": {"cell": {"a": 7.431, "b": 7.278, "c": 14.47, "beta": 120.21}, "sites": [["K", "4e", 0.0056, 0.206, 0.1018], ["Na", "4e", 0.486, 0.5247, 0.6125], ["Zn", "4e", 0.4489, 0.0198, 0.6205], ["P", "4e", 0.2254, 0.2137, 0.3993], ["P", "4e", 0.2286, 0.7179, 0.2046], ["O", "4e", 0.0089, 0.7052, 0.2028], ["O", "4e", 0.2122, 0.642, 0.6246], ["O", "4e", 0.2398, 0.0541, 0.4714], ["O", "4e", 0.2636, 0.0986, 0.9487], ["O", "4e", 0.2745, 0.5213, 0.1839], ["O", "4e", 0.3585, 0.1817, 0.3471], ["O", "4e", 0.3815, 0.7366, 0.822]], "relaxed_in": "r²SCAN", "starting_structure": "a calculated one from the Materials Project"}, "values": {"sites": {"K": {"Vzz_1e21_V_per_m2": -1.82, "asymmetry": 0.93, "isotope": "39K", "quadrupole_coupling_size_MHz": 2.65, "highest_NQR_line_MHz": 1.51}, "Na": {"Vzz_1e21_V_per_m2": 0.85, "asymmetry": 0.97, "Vzz_axis": "at 64° to its shortest bond (to O)", "isotope": "23Na", "quadrupole_coupling_size_MHz": 2.13, "highest_NQR_line_MHz": 1.22}, "Zn": {"Vzz_1e21_V_per_m2": -2.43, "asymmetry": 0.38, "isotope": "67Zn", "quadrupole_coupling_size_MHz": 7.17, "highest_NQR_line_MHz": 2.09}, "P1": {"Vzz_1e21_V_per_m2": 5.5, "asymmetry": 0.54}, "P2": {"Vzz_1e21_V_per_m2": 5.49, "asymmetry": 0.51}, "O1": {"Vzz_1e21_V_per_m2": 12.6, "asymmetry": 0.56, "isotope": "17O", "quadrupole_coupling_size_MHz": 7.78, "highest_NQR_line_MHz": 2.21}, "O2": {"Vzz_1e21_V_per_m2": 7.79, "asymmetry": 0.05, "isotope": "17O", "quadrupole_coupling_size_MHz": 4.82, "highest_NQR_line_MHz": 1.45}, "O3": {"Vzz_1e21_V_per_m2": 9.06, "asymmetry": 0.41, "isotope": "17O", "quadrupole_coupling_size_MHz": 5.61, "highest_NQR_line_MHz": 1.63}, "O4": {"Vzz_1e21_V_per_m2": 8.0, "asymmetry": 0.06, "isotope": "17O", "quadrupole_coupling_size_MHz": 4.95, "highest_NQR_line_MHz": 1.48}, "O5": {"Vzz_1e21_V_per_m2": 8.86, "asymmetry": 0.52, "isotope": "17O", "quadrupole_coupling_size_MHz": 5.49, "highest_NQR_line_MHz": 1.57}, "O6": {"Vzz_1e21_V_per_m2": 9.21, "asymmetry": 0.38, "isotope": "17O", "quadrupole_coupling_size_MHz": 5.7, "highest_NQR_line_MHz": 1.67}, "O7": {"Vzz_1e21_V_per_m2": 9.33, "asymmetry": 0.34, "isotope": "17O", "quadrupole_coupling_size_MHz": 5.78, "highest_NQR_line_MHz": 1.7}}}, "ground_state": {"method": "r²SCAN", "program": "dft", "energy_above_hull_meV_per_atom": 0, "magnetic_order": "none"}, "notes_on_the_results": {"notes": ["Where the asymmetry is near 1, Vzz's sign and axis say little."]}, "run_times": {"this_property": ["r²SCAN single point with electric field gradients (48 atoms, 60 k-points): 28 s on 16 vCPUs (AMD EPYC)."]}}